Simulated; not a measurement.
{"formula": "MoTe2", "space_group": "P-6m2", "property": "self-trapping of a carrier as a small polaron", "of": {"carrier": "hole"}, "method": {"name": "r²SCAN+rVV10 supercell at one k-point, searched from several distortions in PBEsol, with the carrier's self-interaction avoided by taking its energy from an orbital of the distorted, neutral cell and its forces from a run with a twentieth of it", "program": "VASP 6.6.1, with our DFT code for the permittivities", "known_error": "In 34 cases in oxides and halides, of which only three were free holes, it agreed with measurement on whether a carrier traps itself."}, "notes": ["Only a few of the crystal's bonds and sites were distorted, so a trap elsewhere isn't ruled out.", "The values leave out spin–orbit coupling.", "The remaining notes are on the crystal's structure and ground state.", "Without spin–orbit coupling, a narrow gap in r²SCAN+rVV10 of a compound of Sb, Te, Hg or Tl can be too wide as well as too narrow."], "structure": {"cell": {"a": 3.54, "c": 22.015}, "sites": [["Mo", "1a", 0, 0, 0], ["Mo", "2h", "1/3", "2/3", 0.3222], ["Te", "2g", 0, 0, 0.2406], ["Te", "2g", 0, 0, 0.4037], ["Te", "2h", "1/3", "2/3", 0.0815]], "relaxed_in": "r²SCAN+rVV10", "starting_structure": "a calculated one from the Alexandria database"}, "values": {"trapping_energy_eV": 0.0}, "ground_state": {"method": "r²SCAN+rVV10", "program": "our DFT code", "energy_above_hull_meV_per_atom": 11, "magnetic_order": "none"}, "notes_on_the_results": {"notes": ["The supercell has 81 atoms, and its images lie 10.6 Å apart. In that cell, at one mean-value k-point, away from Γ, VASP relaxed seven starting distortions with PBEsol, in which none bound the hole, and then the likeliest of them with r²SCAN+rVV10. In r²SCAN+rVV10, at that k-point, the undistorted cell's highest filled orbital is 77% on Mo and 23% on Te, counting only what lies within spheres about the atoms.", "No self-trapped hole was found. From the likeliest starting structure it spread too far to count as localised in both functionals, even when the forces that it exerts on the atoms were artificially increased. So the trapping energy is given as 0. A large polaron, wider than the cell, isn't ruled out.", "A starting distortion around a single atom was calculated for Mo and Te. A lower state may have been missed, since the starting structures covered two of the three sites of Te.", "The remaining notes are on the crystal's structure and ground state.", "The crystal lies 11 meV per atom above another structure of this formula, a measured one (COD 9009147) in space group P6_3/mmc."]}, "run_times": {"this_property": ["Our DFT code, r²SCAN single point, 2 runs (9 atoms): 6 s (49 k-points) and 12 s (242 k-points) on 4 vCPUs (AMD EPYC).", "Our DFT code, r²SCAN single point with band energies, 2 runs (9 atoms, 162 k-points): 14 s (bands at 26 k-points) and 22 s (bands at 75 k-points) on 4 vCPUs (AMD EPYC).", "Our DFT code, r²SCAN DFPT Γ-point phonons, permittivity and Born charges with their ground state (9 atoms, 162 k-points, further k-points of its own for the field's response): 67 s on 16 vCPUs (AMD EPYC)."]}}